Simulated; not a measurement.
{"material": "amorphous Si₅₅C₂₀H₁₈N₇ at 2.066 g/cm³", "family": "covalent amorphous films", "design": {"base": "Si", "second": "N", "second_percent": 7, "third": "C", "third_percent": 20, "fourth": "H", "fourth_percent": 18, "packing": 86}, "nominal_atomic_percent": {"C": 20.0, "H": 18.0, "N": 7.0, "Si": 55.0}, "method": "One cell of this glass, which learned potentials quenched from the melt and DFT then relaxed. One cell's values scatter about the glass's. Springs hindered gas molecules from forming while it was hot, and where there is Si they also hinder any O from bonding to C or H. The density is an input. So fast a quench leaves far more dangling bonds than a real film has, and the composition may really crystallise or unmix. VASP then calculated the cells in r²SCAN+rVV10 at one k-point, without spin. A cell counts as relaxed if no force is over 0.15 eV/Å. A learned potential proposes how the ions follow a strain or a field, and directions in which it slides are pinned. That can leave one cell's modulus a fifth too high. The moduli are Voigt's averages, an upper bound. Neighbours are counted within 0.4 Å of the sum of their covalent radii but not across four-membered rings, and their means are over the atoms other than hydrogen. The mean bond length averages each kind of bond's median, and leaves out bonds to hydrogen. The formation energy is from the elements' crystals and molecules, whose runs had their own cutoff and k-meshes, with no correction. The electrons' responses are plain r²SCAN's. The spectrum is of independent electrons on a finer mesh, with the empty bands raised by HSE06's shift. The index is at 633 nm, from ε∞ in a finite field, with that spectrum's dispersion. A defect's absorption can pull a cell's index below √ε∞.", "check_against_measurements": {"summary": "Against measurements on deposited films, at their measured densities, this method's mean error, and its root-mean-square error in a change, were: Young's modulus 15% high and 31% (9 cases, and 4 with no value); index 31% high and 76% (10 cases, and 7 with no value); dielectric constant κ 4% low and 23% (13 cases, and 1 with no value). Over amorphous materials of all sorts, they were 1% high and 2% for 50 bond lengths, and 1% high and 13% for 53 coordination numbers. The index did no better than predicting no change. No formation energy or thermal conductivity was compared.", "properties": {"Young's modulus": {"bar": "missed, with an error in a change of 31%, against a bar of 22% and 143% for predicting no change", "least_change_taken_as_resolved": "37%"}, "dielectric constant κ": {"bar": "missed, with an error in a change of 23%, against a bar of 15% and 40% for predicting no change", "least_change_taken_as_resolved": "27%"}, "mean bond length": {"bar": "missed, with an error in a change of 2.7% among films, against a bar of 2% and 22% for predicting no change", "least_change_taken_as_resolved": "4%"}, "mean coordination number": {"bar": "missed, with an error in a change of 13% (15% among films), against a bar of 10% and 69% for predicting no change", "least_change_taken_as_resolved": "17%"}}, "failed": {"refractive index": "an error in a change of 76%, against a bar of 3.5% and 18% for predicting no change"}}, "atoms_in_the_cell": {"C": 22, "H": 20, "N": 8, "Si": 62}, "density_g_per_cm3": 2.066, "youngs_modulus_gpa": 106.83, "mean_coordination": 3.891, "mean_bond_length_angstrom": 2.059, "formation_energy_ev_per_atom": 0.051, "pressure_gpa": -4.539, "bulk_modulus_gpa": 55.874, "shear_modulus_gpa": 45.216, "hse06_gap_between_levels_at_gamma_ev": 0.754, "failures": ["It gave no response to a field. Its ε∞ was very uneven or far too large, as a level in the gap can make it, and is left out."], "structure_from_the_learned_potential": {"cubic_cell_side_angstrom": 11.977, "positions_angstrom": {"C": [[8.783, 4.1, 3.456], [9.625, 10.389, 9.768], [10.661, 11.542, 0.788], [3.041, 4.706, 3.105], [2.854, 1.261, 10.6], [0.079, 1.209, 3.163], [3.31, 1.628, 3.381], [6.212, 0.586, 2.97], [2.141, 11.74, 1.347], [11.735, 1.272, 10.478], [4.263, 11.184, 9.004], [11.917, 4.224, 3.283], [7.472, 6.594, 8.308], [7.27, 2.293, 5.638], [10.315, 2.74, 0.971], [8.824, 4.036, 7.774], [5.813, 3.594, 3.253], [7.297, 11.222, 8.818], [1.537, 2.794, 0.966], [7.376, 2.471, 1.009], [10.524, 2.612, 5.618], [6.92, 5.356, 5.613]], "H": [[10.392, 5.364, 5.242], [0.051, 7.79, 4.8], [3.08, 7.288, 9.478], [2.931, 5.17, 0.304], [3.979, 5.452, 8.638], [3.109, 1.37, 7.731], [0.299, 11.794, 7.279], [1.744, 11.964, 4.979], [6.917, 10.711, 6.108], [7.921, 11.634, 4.935], [5.565, 8.552, 0.908], [0.22, 10.408, 2.779], [1.273, 3.586, 10.273], [5.2, 1.385, 7.252], [11.157, 9.072, 7.725], [3.377, 3.212, 8.184], [9.634, 10.41, 3.154], [4.579, 11.78, 5.099], [10.493, 11.86, 5.054], [4.781, 5.787, 11.932]], "N": [[5.873, 3.854, 7.77], [9.046, 1.324, 3.389], [8.833, 0.956, 10.84], [4.454, 2.03, 0.912], [5.931, 1.138, 10.689], [4.019, 3.168, 5.651], [9.576, 1.234, 8.098], [4.63, 3.638, 10.407]], "Si": [[5.466, 6.591, 5.147], [9.24, 10.597, 1.731], [4.487, 0.136, 3.647], [8.92, 0.102, 9.241], [0.463, 11.404, 10.157], [1.111, 7.129, 3.98], [2.115, 3.092, 5.833], [6.208, 5.241, 2.29], [11.854, 3.141, 6.974], [5.522, 2.647, 6.54], [4.061, 10.13, 10.668], [8.025, 7.788, 10.956], [10.345, 1.17, 11.785], [4.066, 3.308, 3.892], [5.237, 10.006, 0.784], [10.406, 4.111, 4.425], [5.875, 2.177, 2.015], [4.445, 4.055, 8.731], [9.256, 6.735, 9.114], [7.36, 1.047, 11.774], [10.42, 5.168, 7.61], [4.312, 8.113, 9.476], [6.765, 10.048, 7.418], [10.104, 6.36, 1.281], [7.557, 0.916, 4.273], [10.793, 10.222, 11.287], [11.942, 2.76, 2.056], [10.938, 2.105, 8.937], [3.098, 8.38, 3.597], [6.975, 11.424, 1.523], [2.828, 0.413, 8.838], [7.328, 4.243, 0.402], [3.956, 8.307, 5.824], [5.811, 11.916, 9.508], [7.778, 6.981, 5.013], [1.221, 10.869, 8.048], [9.605, 8.527, 0.54], [9.713, 4.033, 9.557], [5.614, 4.94, 11.039], [10.549, 1.176, 4.333], [7.835, 10.016, 10.31], [2.869, 1.569, 1.601], [1.679, 1.317, 4.301], [0.2, 5.816, 2.215], [8.975, 2.416, 6.822], [4.219, 6.24, 3.14], [6.276, 6.802, 9.771], [1.322, 2.311, 11.049], [2.131, 4.59, 1.402], [2.349, 11.551, 11.469], [4.475, 2.059, 11.137], [7.227, 4.949, 7.407], [8.88, 2.623, 2.209], [7.99, 8.073, 7.196], [3.405, 10.505, 2.266], [8.43, 5.91, 2.953], [0.269, 11.666, 1.988], [9.642, 4.372, 11.971], [7.219, 3.836, 4.515], [4.476, 9.689, 7.758], [9.886, 8.964, 8.507], [1.528, 4.789, 4.284]]}}, "structure_relaxed_by_dft": {"cubic_cell_side_angstrom": 11.977, "positions_angstrom": {"C": [[8.787, 4.094, 3.444], [9.61, 10.393, 9.752], [10.66, 11.537, 0.777], [3.034, 4.687, 3.071], [2.863, 1.241, 10.615], [0.073, 1.191, 3.17], [3.312, 1.613, 3.364], [6.215, 0.569, 2.983], [2.137, 11.709, 1.358], [11.746, 1.241, 10.473], [4.259, 11.156, 9.031], [11.913, 4.201, 3.272], [7.433, 6.605, 8.312], [7.27, 2.298, 5.638], [10.316, 2.732, 0.961], [8.793, 4.015, 7.833], [5.818, 3.597, 3.25], [7.288, 11.228, 8.761], [1.534, 2.765, 0.96], [7.378, 2.45, 1.008], [10.52, 2.636, 5.623], [6.939, 5.371, 5.611]], "H": [[10.403, 5.392, 5.204], [0.026, 7.726, 4.804], [3.056, 7.249, 9.642], [2.902, 5.152, 0.261], [4.063, 5.557, 8.698], [3.339, 1.486, 7.88], [0.253, 0.156, 7.357], [1.769, 11.919, 4.94], [6.811, 10.661, 6.045], [7.936, 11.639, 4.97], [5.615, 8.545, 0.933], [0.2, 10.383, 2.788], [1.282, 3.574, 10.273], [5.233, 1.367, 7.26], [11.099, 9.137, 7.605], [3.253, 3.411, 8.161], [9.597, 10.426, 3.178], [4.552, 11.82, 5.126], [10.471, 11.866, 5.084], [4.767, 5.75, 11.948]], "N": [[5.821, 3.878, 7.736], [9.05, 1.326, 3.393], [8.824, 0.948, 10.821], [4.463, 2.009, 0.905], [5.933, 1.129, 10.665], [3.998, 3.134, 5.636], [9.574, 1.203, 8.071], [4.623, 3.631, 10.38]], "Si": [[5.475, 6.548, 5.144], [9.239, 10.609, 1.74], [4.488, 0.134, 3.66], [8.916, 0.08, 9.211], [0.482, 11.381, 10.132], [1.096, 7.085, 3.985], [2.113, 3.073, 5.814], [6.217, 5.244, 2.255], [11.858, 3.138, 6.991], [5.516, 2.635, 6.533], [4.05, 10.141, 10.721], [8.041, 7.794, 10.967], [10.338, 1.157, 11.773], [4.061, 3.297, 3.865], [5.256, 9.993, 0.8], [10.408, 4.121, 4.416], [5.879, 2.156, 2.017], [4.415, 4.122, 8.725], [9.24, 6.822, 9.128], [7.359, 1.02, 11.766], [10.396, 5.188, 7.698], [4.282, 8.089, 9.585], [6.766, 10.039, 7.389], [10.105, 6.354, 1.245], [7.562, 0.91, 4.284], [10.81, 10.219, 11.247], [11.94, 2.733, 2.053], [10.944, 2.061, 8.93], [3.09, 8.339, 3.592], [6.973, 11.425, 1.516], [2.863, 0.459, 8.835], [7.326, 4.212, 0.379], [4.094, 8.331, 5.804], [5.82, 11.944, 9.442], [7.854, 6.972, 5.04], [1.191, 11.078, 7.937], [9.623, 8.536, 0.54], [9.76, 3.962, 9.559], [5.606, 4.923, 11.035], [10.549, 1.175, 4.348], [7.81, 10.069, 10.4], [2.873, 1.543, 1.588], [1.681, 1.285, 4.287], [0.191, 5.783, 2.186], [8.961, 2.418, 6.835], [4.231, 6.218, 3.126], [6.274, 6.804, 9.805], [1.325, 2.292, 11.042], [2.121, 4.562, 1.369], [2.337, 11.528, 11.47], [4.478, 2.049, 11.126], [7.217, 4.947, 7.431], [8.884, 2.615, 2.199], [7.989, 8.072, 7.199], [3.416, 10.482, 2.286], [8.422, 5.904, 2.925], [0.257, 11.643, 1.991], [9.644, 4.353, 11.939], [7.228, 3.831, 4.507], [4.475, 9.618, 7.824], [9.897, 8.992, 8.472], [1.524, 4.757, 4.26]]}}, "run_times": ["melt and quenches on learned NEPs in LAMMPS, and an anneal on PET-MAD-S 1.6, 6 runs (111 to 113 atoms): 5,145 to 5,403 s each on 4 vCPUs (AMD EPYC).", "r²SCAN+rVV10 relaxation in VASP, 6 runs (111 to 113 atoms): 563 to 923 s each on 16 vCPUs (AMD EPYC, Intel Xeon).", "r²SCAN response to a field in VASP, 4 runs (111 to 113 atoms): 1,235 to 2,557 s each on 16 vCPUs (AMD EPYC, Intel Xeon).", "r²SCAN+rVV10 force constants in VASP, 4 runs (111 to 113 atoms): 581 to 975 s each on 16 vCPUs (AMD EPYC, Intel Xeon).", "r²SCAN+rVV10 elastic constants in VASP, 6 runs (111 to 113 atoms): 910 to 1,923 s each on 16 vCPUs (AMD EPYC, Intel Xeon).", "HSE06 levels in VASP, 4 runs (111 to 113 atoms): 91 to 169 s each on 16 vCPUs (AMD EPYC).", "r²SCAN optical spectrum in VASP, 4 runs (111 to 113 atoms): 462 to 964 s each on 16 vCPUs (AMD EPYC, Intel Xeon).", "r²SCAN response to a field in VASP (again, by damped steps, as the Born charges had missed their sum rule) (111 atoms): 11,716 s on 16 vCPUs (AMD EPYC)."]}